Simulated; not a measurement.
{"formula": "Mn2FeNiN", "space_group": "P4/mmm", "property": "electric field gradients and quadrupole couplings", "method": {"name": "r²SCAN", "program": "our DFT code", "known_error": "In our tests on 74 crystals, none a known magnet or with a U, 83 quadrupole couplings lay typically 10% from the measured ones, but small ones can be far off, and in four salts with nearly degenerate d orbitals Fe's Mössbauer splittings were mostly 1.6 to 3 times too large."}, "notes": ["The gradients are for atoms at rest. Vzz is the tensor's principal value of largest size. A coupling is the size of eQVzz/h, for the isotope's tabulated quadrupole moment Q (Stone, IAEA, INDC(NDS)-0833, 2021).", "The gradient at Ni is less sure than the known error says. In our repeats of gradients over 0.3 × 10²¹ V/m² that passed our other checks, our DFT code's and VASP's sizes differed by over a quarter at 17 of 48 sites of Ni and 12 of 44 of Ir, against 4% of all others.", "The gradients are those of the magnetic state, whose order, uneven filling of the orbitals or slight distortion can give a site a gradient or an asymmetry that the structure's symmetry forbids. Where it makes a site's atoms differ, the largest is given. An NQR line leaves out the hyperfine field of that order, which would split it.", "The remaining notes are on the crystal's structure and ground state.", "r²SCAN can give a metal moments that are too large, or that the real one lacks, and can choose the wrong order.", "r²SCAN's large moments on Mn made several metals' volumes over 5% too large in our tests."], "caution": "Some of these results are doubtful; see the notes after them.", "structure": {"cell": {"a": 3.904, "c": 3.796}, "sites": [["Mn", "2e", 0, 0.5, 0.5], ["Fe", "1a", 0, 0, 0], ["Ni", "1c", 0.5, 0.5, 0], ["N", "1b", 0, 0, 0.5]], "relaxed_in": "r²SCAN", "starting_structure": "a calculated one from the Alexandria database"}, "values": {"sites": {"Mn": {"Vzz_1e21_V_per_m2": -5.42, "asymmetry": 0.26, "Vzz_axis": "at right angles to c (towards a neighbouring N)", "isotope": "55Mn", "quadrupole_coupling_size_MHz": 43.3, "highest_NQR_line_MHz": 12.8}, "Fe": {"Vzz_1e21_V_per_m2": -7.78, "asymmetry": 0.0}, "Ni": {"Vzz_1e21_V_per_m2": -2.42, "asymmetry": 0.0, "isotope": "61Ni", "quadrupole_coupling_size_MHz": 9.48, "highest_NQR_line_MHz": 4.74}, "N": {"Vzz_1e21_V_per_m2": 0.2, "asymmetry": 0.0, "isotope": "14N", "quadrupole_coupling_size_MHz": 0.096, "highest_NQR_line_MHz": 0.072}}}, "ground_state": {"method": "r²SCAN", "program": "our DFT code", "energy_above_hull_meV_per_atom": 113, "magnetic_order": "ferromagnetic"}, "notes_on_the_results": {"notes": ["By Löwdin's projections, Mn's d orbitals hold 5.62 electrons, and dxy + dx²−y² − (dxz + dyz)/2 − dz² is +0.16, with z along the axis of Vzz. These counts move charge from anions to cations, so they compare only between sites with like neighbours, and to about 0.03 electron. A positive imbalance makes Vzz more positive, but uneven p orbitals, which aren't counted, often outweigh it.", "At Fe, Ni and N, a coarser mesh of k-points may change the gradient by up to a quarter, or by 0.04 × 10²¹ V/m² where it is small."]}, "run_times": {"this_property": ["Our DFT code, r²SCAN single point with electric field gradients (5 atoms, 6,750 k-points, spin-polarised): 48 s on 16 vCPUs (AMD EPYC).", "Our DFT code, r²SCAN single point with electric field gradients (5 atoms, 3,168 k-points, spin-polarised): 89 s on 4 vCPUs (Intel Xeon).", "Our DFT code, r²SCAN single point (5 atoms, 1,458 k-points, spin-polarised): 54 s on 4 vCPUs (Intel Xeon).", "Together these used 22 vCPU-minutes."]}}